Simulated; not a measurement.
{"formula": "KPuCl6", "space_group": "C2/m", "property": "magnetic ground state among collinear orders", "method": {"name": "r²SCAN+rVV10", "program": "dft", "known_error": "On compounds of Ce, Yb and the actinides in our tests, it told rightly whether a magnet has a net moment or is an antiferromagnet in 29 of 41, and gave moments to 30 of 43 that have no magnetic order."}, "notes": ["The moments are spins alone, and a site's is that within a sphere whose radius is about 0.4 of its atom's shortest bond.", "A label such as Cl1 counts that element's sites, in the structure's order.", "A partly filled 5f shell has several states in r²SCAN, and a calculation can end in one that is up to 0.1 eV per atom above the lowest, with another gap and another ranking of the magnetic orders.", "The moments on plutonium are the spins alone, without the orbital moment, which opposes the spin and is usually as large or larger. The real moments on plutonium, and their order, may be quite different, or they may vanish.", "r²SCAN puts the filled 5f levels of plutonium too high and the empty ones too low, so the real gap may be much wider than r²SCAN's, as it was by 1.5 to 2 eV in our tests of three dioxides."], "caution": "Some of these results are doubtful; see the notes after them.", "values": {"magnetic_order": "antiferromagnetic", "kind_of_order_is_decided_in_this_method": true, "net_moment_μB_per_formula_unit": 0.0, "site_moments_μB": {"Pu": [3.16, -3.16], "Cl1": [0.05, -0.05], "Cl2": [0.05, -0.05]}, "list_of_orders": [{"order": "the ground state's order (spins opposed in none of the Pu–Pu pairs at 6.20 Å and all at 6.35 Å)", "energy_meV_per_magnetic_atom": -4.2}, {"order": "spins opposed in all of the Pu–Pu pairs at 6.20 Å and none at 6.35 Å", "energy_meV_per_magnetic_atom": -4.0}, {"order": "spins opposed in all of the Pu–Pu pairs at 6.20 Å and half at 6.35 Å", "energy_meV_per_magnetic_atom": -2.5}, {"order": "spins opposed in none of the Pu–Pu pairs at 6.20 Å and half at 6.35 Å", "energy_meV_per_magnetic_atom": -2.1}, {"order": "parallel spins", "energy_meV_per_magnetic_atom": 0}]}, "structure": {"cell": {"a": 7.865, "b": 9.978, "c": 6.195, "beta": 104.13}, "sites": [["K", "2a", 0, 0, 0], ["Pu", "2d", 0, 0.5, 0.5], ["Cl", "4i", 0.214, 0, 0.6104], ["Cl", "8j", 0.1216, 0.3245, 0.7852]], "relaxed_in": "r²SCAN+rVV10", "starting_structure": "a calculated one from the Alexandria database"}, "ground_state": {"method": "r²SCAN+rVV10", "program": "dft", "energy_above_hull_meV_per_atom": null}, "notes_on_the_results": {"notes": ["By their coarse meshes of k-points, the list's energies can be several meV off.", "The crystal's relaxation moved far from the starting structure.", "The crystal's strongest bonds, judged by their lengths, formed layers before its relaxation, and now form a three-dimensional network.", "Spins are parallel out to 6.20 Å, and opposed in all of the Pu–Pu pairs at 6.35 Å and in none at 7.86 Å. The spins form alternating (010) layers, 5.0 Å apart. With its spins parallel, the net moment is 3.00 μB per formula unit, which counts the spin outside the spheres too.", "This is the lowest state found from six collinear starts. The list's distances and energies, per Pu, are from rougher runs with fewer k-points, on the structure relaxed from parallel spins. With the full k-points, and relaxed only where that promised a gain, this state lies 4.3 meV per Pu below parallel spins. Relaxing this order promised next to no gain, so its structure is the one to which the parallel start relaxed. The list leaves out further states.", "The gap can differ in other magnetic orders that lie close in energy.", "The f electrons can settle in several states here, and a plain start needn't reach the lowest. So after a first relaxation and search of the magnetic orders, the DFT code searched for it, on coarse settings and with no symmetry imposed. The r²SCAN+rVV10 structure and order were then found again, starting from that search's orbitals. A lower state may still exist, as in a larger cell. The starts and orders that this record tells of are the second search's. Each search of the orbitals was also tried with a negligible U, of 10⁻⁶ eV, which can change where it ends. The crystal isn't compared with competing phases, since their orbitals weren't searched in that way. The ground state wasn't run with spin–orbit coupling."]}}